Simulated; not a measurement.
{"material": "amorphous SiO₂/largely crystalline HfO₂ with an oxide layer of 75% Ge and 25% Al", "family": "dipole layers between amorphous silica and largely crystalline hafnia", "design": {"dopant": "Ge", "codopant": "Al", "share": 25}, "added_cations_1e14_per_cm2": {"Al": 1.81, "Ge": 5.44}, "method": "Learned potentials made this structure. NEP89 quenched the two films, and PET-MAD relaxed them, and then, with every mass set to 25 u, melted the middle of the stack at 5000 K, held it at 3200 K for 4.5 ps, cooled it to 1400 K in 9 ps and then to 100 K, and relaxed it. r²SCAN at 500 eV (PAW, Γ point, dipole correction) then relaxed it for up to 12 steps, towards 0.12 eV/Å. Atoms tagged 0 stayed where the potentials put them, and those tagged 2 moved as one body. The undoped stacks' and crystalline oxides' values were calculated beforehand in the DFT code, with the same PAW files. A threshold shift is the vacuum step of a blank, which is the same stack with a layer of HfO₂, less this stack's.", "check_against_measurements": "This method missed its check: for six elements, differences between mean shifts were 0.32 V off, where 0.25 was allowed and predicting no change gives 0.44. That supports a large change's direction, and not its size. The other quantities are unchecked. Measured with Al alone, in other stacks: +40 mV for each 10¹⁴/cm² (Suarez-Segovia et al., IEEE Electron Device Letters), and +0.12 V for 0.56 nm of its oxide (Zheng et al., IEEE Transactions on Electron Devices, 2022). No measured shift was compared for Ge.", "limits": "There is no silicon channel, gate metal or fixed charge, and the layer was put at the interface by hand. The potentials have no explicit long-range electrostatics. PET-MAD's energies favour large dipoles more than r²SCAN's do, so it probably exaggerates differences between layers. The slab's free faces can set its gap. The melt's height is fixed by an assumed volume for each oxide, which the added thickness mostly repeats.", "note": "This is one small glass. Its step scatters from glass to glass by 0.6 to 1.2 V, depending on the layer, so only the mean of many is a prediction. A state's shares are as the DFT code divides it among the atoms, and another division would give other shares.", "zero_of_the_shifts": "The blank only adds HfO₂ to HfO₂, which should shift nothing, yet its vacuum step lies 0.26 ± 0.05 V from that of the stack with no layer, for an unknown cause. So the zero of these shifts is unsure by about that much, and those from the blank were mostly more negative than the measured ones.", "threshold_shift_of_all_cells_V": {"mean": 0.017, "standard_error": 0.077, "cells": 126, "mean_from_the_stack_with_no_layer": 0.277}, "r2SCAN": {"vacuum_step_hafnia_less_silica_eV": -2.337, "slab_gap_eV": 3.831, "highest_filled_state_shares": {"O": 0.96, "Si": 0.02, "Hf": 0.0, "Ge": 0.01, "Al": 0.01}, "lowest_empty_state_shares": {"O": 0.49, "Si": 0.0, "Hf": 0.36, "Ge": 0.14, "Al": 0.01}, "threshold_shift_V": 0.66, "largest_force_left_eV_per_angstrom": 0.07, "dopants": {"Al": {"effective_coordination_number": 3.84, "oxygen_bond_angstrom": 1.761, "share_of_its_oxygens_on_Si": 0.12, "share_of_its_oxygens_on_Hf": 0.25}, "Ge": {"effective_coordination_number": 4.08, "oxygen_bond_angstrom": 1.785, "share_of_its_oxygens_on_Si": 0.05, "share_of_its_oxygens_on_Hf": 0.57}}, "Si_O_Si_bridges": 47, "oxygens_on_one_Si": 2, "O_O_bonds": 0}, "structure_from_the_learned_potentials": {"cell_angstrom": [10.5, 10.5, 29.0], "elements": "O O O O Si O O Si Si Si O O Si O O O O Si Si O O O O O Si Si O Si O O O O O Si Si Si O Si Si Si Si O O O O O O Si O O O O O O O O O O Si Si Si O O Si O O Si O O O Si O O O Hf O O Hf O O O Hf O O Hf O Hf Hf O O O O Hf Hf Hf O O O Hf Hf O O O O O O O Hf Hf Hf Hf O O Hf Hf O O O O Hf O O Hf Hf O Hf O Hf O O O Hf O O O O O O Hf O O O O O Ge O O O Ge O Al O O O Ge O Ge O Al O Ge O O O O Ge O", "tags": "01001011111001110110111010011010100000000111001001101010000100000110111021211212122221222112111221122222221111111222111112112112121212122222121111111111111111111111111", "positions_angstrom": [[6.782, 2.084, 7.424], [9.493, 8.395, 10.577], [2.41, 1.189, 8.222], [6.141, 0.869, 5.185], [1.838, 5.155, 11.756], [6.708, 7.78, 6.453], [5.325, 7.46, 12.162], [10.487, 0.817, 11.438], [10.207, 5.152, 9.719], [6.464, 8.527, 11.709], [2.664, 3.73, 11.711], [4.824, 8.987, 5.306], [7.979, 6.825, 6.871], [4.876, 2.062, 11.907], [4.558, 6.125, 9.937], [1.091, 5.692, 10.406], [10.348, 5.186, 8.106], [2.459, 0.329, 9.615], [8.424, 7.476, 9.783], [9.706, 1.882, 7.827], [0.622, 4.693, 12.728], [10.111, 4.083, 17.554], [8.859, 5.958, 10.158], [5.014, 4.557, 7.622], [5.22, 0.765, 10.984], [10.426, 5.354, 6.491], [1.465, 5.712, 6.039], [10.055, 3.61, 12.111], [2.148, 9.294, 9.233], [2.702, 5.34, 8.317], [9.988, 3.724, 10.477], [10.083, 3.88, 5.935], [10.422, 2.085, 12.423], [9.359, 0.531, 8.661], [7.016, 2.098, 5.812], [4.957, 0.007, 5.913], [5.346, 5.989, 5.363], [6.513, 0.741, 8.281], [1.21, 9.049, 7.945], [5.143, 7.518, 5.973], [9.977, 2.309, 6.28], [6.942, 7.966, 10.243], [10.178, 10.058, 12.39], [2.682, 6.692, 16.204], [9.336, 6.486, 5.996], [7.905, 10.429, 8.3], [3.888, 0.291, 10.269], [2.366, 6.455, 7.19], [0.948, 1.643, 5.946], [5.802, 10.005, 11.784], [6.219, 1.183, 9.793], [7.331, 5.355, 7.06], [3.59, 8.992, 14.549], [8.602, 1.874, 5.472], [4.256, 3.525, 9.784], [1.222, 7.476, 7.735], [6.362, 3.542, 5.411], [3.753, 7.246, 6.836], [2.174, 0.802, 6.626], [4.508, 6.21, 11.58], [5.979, 4.816, 6.341], [10.334, 9.829, 8.22], [5.356, 10.391, 7.51], [4.13, 4.898, 8.938], [1.809, 9.721, 6.597], [2.951, 6.286, 12.117], [4.238, 3.465, 11.419], [3.577, 0.885, 5.805], [9.402, 0.864, 10.234], [5.056, 4.731, 12.039], [9.402, 8.649, 12.196], [8.545, 7.534, 8.191], [7.607, 5.584, 21.989], [2.29, 1.711, 20.111], [2.356, 6.703, 22.285], [5.956, 6.926, 20.157], [9.401, 7.012, 20.15], [9.358, 1.451, 22.287], [9.796, 2.484, 15.681], [7.605, 8.11, 21.797], [9.732, 5.728, 15.138], [4.106, 4.119, 23.385], [4.097, 2.862, 21.802], [5.856, 8.075, 23.748], [2.355, 1.454, 22.287], [7.934, 9.487, 17.877], [5.858, 6.701, 22.28], [4.105, 9.368, 23.383], [2.358, 5.269, 23.815], [3.912, 1.744, 18.089], [0.514, 9.747, 18.146], [0.603, 8.109, 21.799], [7.502, 8.515, 19.73], [2.232, 0.506, 18.244], [4.154, 2.998, 19.649], [5.859, 5.267, 23.809], [0.604, 2.86, 21.804], [5.747, 9.42, 19.616], [4.129, 8.314, 19.766], [5.857, 1.452, 22.285], [9.357, 2.824, 23.757], [2.353, 8.076, 23.755], [5.856, 0.016, 23.812], [2.357, 0.018, 23.813], [4.105, 0.337, 21.993], [7.605, 2.859, 21.801], [9.361, 4.307, 20.006], [2.491, 5.718, 17.928], [7.498, 3.0, 19.711], [0.538, 3.112, 19.774], [9.3, 5.741, 18.588], [4.702, 1.18, 15.459], [10.043, 7.528, 13.112], [0.606, 9.365, 23.384], [7.607, 9.364, 23.382], [9.357, 0.014, 23.814], [2.512, 9.512, 19.626], [8.509, 8.134, 15.54], [4.316, 4.321, 17.897], [9.318, 0.291, 18.495], [9.307, 9.531, 20.045], [7.607, 0.335, 21.995], [5.846, 5.731, 18.453], [3.834, 2.829, 16.277], [9.355, 8.073, 23.751], [0.668, 8.259, 19.66], [4.145, 6.885, 18.35], [7.608, 4.118, 23.382], [5.847, 4.265, 19.888], [9.355, 5.267, 23.811], [5.878, 1.811, 20.134], [0.607, 4.116, 23.388], [2.064, 4.056, 16.575], [5.855, 2.827, 23.753], [3.164, 9.568, 16.951], [0.607, 0.333, 21.994], [0.608, 5.582, 21.995], [2.355, 2.826, 23.759], [9.358, 6.701, 22.282], [4.098, 8.112, 21.799], [9.281, 1.692, 20.125], [4.105, 5.586, 21.994], [7.65, 7.069, 18.209], [2.296, 7.006, 20.142], [7.203, 8.1, 16.6], [8.666, 3.968, 12.835], [7.806, 8.691, 12.581], [8.061, 1.992, 17.865], [8.569, 3.306, 16.764], [5.923, 9.218, 16.234], [9.964, 7.477, 14.85], [0.591, 6.681, 18.21], [6.144, 6.459, 16.442], [7.577, 4.022, 15.477], [4.49, 10.001, 15.699], [7.612, 4.469, 18.059], [0.796, 2.807, 16.534], [1.438, 0.85, 10.734], [6.06, 5.222, 15.174], [2.156, 4.216, 19.412], [2.412, 8.308, 15.686], [4.748, 4.133, 15.172], [7.0, 5.905, 13.88], [0.752, 8.497, 15.436], [2.06, 1.588, 16.185], [8.47, 5.049, 14.166], [0.53, 1.81, 18.152]]}, "structure_after_r2SCAN": {"cell_angstrom": [10.5, 10.5, 29.0], "elements": "O O O O Si O O Si Si Si O O Si O O O O Si Si O O O O O Si Si O Si O O O O O Si Si Si O Si Si Si Si O O O O O O Si O O O O O O O O O O Si Si Si O O Si O O Si O O O Si O O O Hf O O Hf O O O Hf O O Hf O Hf Hf O O O O Hf Hf Hf O O O Hf Hf O O O O O O O Hf Hf Hf Hf O O Hf Hf O O O O Hf O O Hf Hf O Hf O Hf O O O Hf O O O O O O Hf O O O O O Ge O O O Ge O Al O O O Ge O Ge O Al O Ge O O O O Ge O", "tags": "01001011111001110110111010011010100000000111001001101010000100000110111021211212122221222112111221122222221111111222111112112112121212122222121111111111111111111111111", "positions_angstrom": [[6.782, 2.084, 7.424], [9.497, 8.344, 10.636], [2.41, 1.189, 8.222], [6.141, 0.869, 5.185], [1.816, 5.141, 11.759], [6.708, 7.78, 6.453], [5.321, 7.461, 12.161], [10.462, 0.829, 11.447], [10.17, 5.135, 9.718], [6.447, 8.542, 11.701], [2.65, 3.722, 11.747], [4.824, 8.987, 5.306], [7.979, 6.825, 6.871], [4.88, 2.076, 11.914], [4.563, 6.124, 9.938], [1.061, 5.657, 10.407], [10.348, 5.186, 8.106], [2.437, 0.342, 9.621], [8.422, 7.478, 9.786], [9.706, 1.882, 7.827], [0.597, 4.704, 12.745], [9.96, 4.053, 17.818], [8.821, 5.947, 10.144], [5.014, 4.557, 7.622], [5.205, 0.781, 10.981], [10.426, 5.354, 6.491], [1.465, 5.712, 6.039], [10.006, 3.627, 12.16], [2.14, 9.304, 9.238], [2.702, 5.34, 8.317], [9.911, 3.736, 10.528], [10.083, 3.88, 5.935], [10.367, 2.091, 12.445], [9.359, 0.531, 8.661], [7.016, 2.098, 5.812], [4.957, 0.007, 5.913], [5.346, 5.989, 5.363], [6.513, 0.741, 8.281], [1.21, 9.049, 7.945], [5.143, 7.518, 5.973], [9.977, 2.309, 6.28], [6.947, 7.99, 10.242], [10.172, 10.061, 12.398], [2.47, 6.687, 16.465], [9.336, 6.486, 5.996], [7.905, 10.429, 8.3], [3.858, 0.327, 10.292], [2.366, 6.455, 7.19], [0.948, 1.643, 5.946], [5.778, 10.013, 11.774], [6.203, 1.188, 9.789], [7.331, 5.355, 7.06], [3.444, 8.955, 14.806], [8.602, 1.874, 5.472], [4.227, 3.534, 9.799], [1.222, 7.476, 7.735], [6.362, 3.542, 5.411], [3.753, 7.246, 6.836], [2.174, 0.802, 6.626], [4.493, 6.214, 11.578], [5.979, 4.816, 6.341], [10.334, 9.829, 8.22], [5.356, 10.391, 7.51], [4.13, 4.898, 8.938], [1.809, 9.721, 6.597], [2.929, 6.285, 12.098], [4.225, 3.471, 11.43], [3.577, 0.885, 5.805], [9.379, 0.857, 10.239], [5.033, 4.74, 12.057], [9.38, 8.657, 12.242], [8.545, 7.534, 8.191], [7.431, 5.559, 22.257], [2.111, 1.673, 20.383], [2.179, 6.678, 22.553], [5.79, 6.885, 20.41], [9.215, 6.981, 20.417], [9.181, 1.427, 22.555], [9.652, 2.43, 15.954], [7.429, 8.085, 22.065], [9.643, 5.719, 15.248], [3.929, 4.095, 23.653], [3.921, 2.838, 22.07], [5.679, 8.051, 24.016], [2.179, 1.43, 22.555], [7.797, 9.422, 18.122], [5.681, 6.677, 22.548], [3.928, 9.344, 23.651], [2.182, 5.244, 24.083], [3.75, 1.712, 18.368], [0.353, 9.708, 18.429], [0.426, 8.085, 22.067], [7.339, 8.47, 19.988], [2.078, 0.473, 18.508], [3.989, 2.971, 19.911], [5.682, 5.243, 24.077], [0.427, 2.836, 22.072], [5.586, 9.378, 19.893], [3.971, 8.262, 20.024], [5.68, 1.427, 22.553], [9.18, 2.8, 24.025], [2.177, 8.052, 24.023], [5.679, -0.009, 24.08], [2.18, -0.007, 24.081], [3.929, 0.312, 22.261], [7.429, 2.835, 22.069], [9.187, 4.275, 20.279], [2.318, 5.674, 18.153], [7.334, 2.966, 19.969], [0.364, 3.074, 20.037], [9.134, 5.706, 18.864], [4.576, 1.118, 15.776], [9.961, 7.578, 13.252], [0.429, 9.34, 23.652], [7.43, 9.34, 23.65], [9.18, -0.01, 24.082], [2.363, 9.468, 19.877], [8.339, 8.075, 15.74], [4.149, 4.275, 18.16], [9.155, 0.244, 18.755], [9.13, 9.508, 20.317], [7.43, 0.31, 22.263], [5.672, 5.689, 18.688], [3.698, 2.786, 16.538], [9.179, 8.048, 24.019], [0.511, 8.224, 19.93], [3.97, 6.829, 18.607], [7.431, 4.093, 23.65], [5.687, 4.235, 20.137], [9.178, 5.242, 24.079], [5.71, 1.784, 20.401], [0.43, 4.092, 23.656], [1.916, 4.014, 16.827], [5.678, 2.803, 24.021], [2.991, 9.528, 17.207], [0.43, 0.309, 22.262], [0.432, 5.557, 22.263], [2.178, 2.802, 24.027], [9.182, 6.676, 22.55], [3.921, 8.087, 22.067], [9.117, 1.66, 20.392], [3.929, 5.561, 22.262], [7.485, 7.023, 18.462], [2.134, 6.984, 20.43], [7.065, 8.034, 16.839], [8.644, 3.963, 12.967], [7.777, 8.712, 12.594], [7.916, 1.956, 18.124], [8.431, 3.271, 17.017], [5.738, 9.124, 16.564], [9.802, 7.482, 14.98], [0.427, 6.639, 18.504], [6.022, 6.39, 16.673], [7.501, 3.998, 15.691], [4.342, 9.94, 15.977], [7.454, 4.421, 18.305], [0.651, 2.756, 16.795], [1.405, 0.877, 10.728], [5.976, 5.155, 15.394], [1.978, 4.181, 19.67], [2.225, 8.299, 15.918], [4.656, 4.073, 15.454], [6.883, 5.826, 14.072], [0.569, 8.496, 15.649], [1.919, 1.538, 16.46], [8.378, 4.995, 14.321], [0.374, 1.772, 18.415]]}, "run_times": ["melt and quench of 2 cells with the learned potential PET-MAD, 64 runs (167 atoms): 1,915 to 5,042 s each on 4 vCPUs (AMD EPYC, Intel Xeon).", "r²SCAN relaxation, 128 runs (167 atoms): 102 to 1,306 s each on 16 vCPUs (AMD EPYC, Intel Xeon).", "HSE06 single point, 4 runs (167 atoms): 376 to 426 s each on 16 vCPUs (AMD EPYC)."]}